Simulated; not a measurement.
{"formula": "ScHfZr4Si4", "space_group": "P4/m", "property": "plasma frequency and Fermi velocity", "method": {"name": "r²SCAN", "program": "The DFT code and BoltzTraP2 26.3.1", "known_error": "In our tests on 28 metals, its plasma frequencies missed the measured ones by 13% in the median and were mostly too high, most of all in the magnets Fe and FeSn, at 1.7 and 2.6 times the measured."}, "notes": ["BoltzTraP2 interpolated the bands from 156 irreducible k-points. The sums over the Fermi surface are at 300 K, without spin–orbit coupling. The plasma frequency is Drude's, unscreened. All electrons are taken to have one mean free path λ, which isn't calculated. Correlations that make electrons heavier are left out.", "These are the figures of the magnetic order that is given, and can change much with that order."], "caution": "The crystal's structure or ground state is in some doubt; see the notes after the results.", "structure": {"cell": {"a": 7.068, "c": 3.733}, "sites": [["Sc", "1a", 0, 0, 0], ["Hf", "1c", 0.5, 0.5, 0], ["Zr", "4k", 0.1748, 0.3309, 0.5], ["Si", "4j", 0.1238, 0.6228, 0]], "relaxed_in": "r²SCAN", "starting_structure": "a calculated one, made by putting other elements into a structure from the Materials Project or the Crystallography Open Database and relaxing it with the learned potential PET-OMat"}, "values": {"plasma_frequency_eV": 2.69, "rms_fermi_velocity_1e5_m_per_s": 2.93, "resistivity_times_mean_free_path_1e-16_ohm_m2": 20.9, "lowest_plasma_frequency_eV": 2.41, "highest_plasma_frequency_eV": 3.18, "resistivity_times_mean_free_path_along_best_axis_1e-16_ohm_m2": 15.4, "resistivity_times_mean_free_path_along_worst_axis_1e-16_ohm_m2": 25.5, "spin_polarisation_of_current_percent": 21}, "ground_state": {"method": "r²SCAN", "program": "dft", "energy_above_hull_meV_per_atom": 9, "magnetic_order": "ferromagnetic"}, "notes_on_the_results": {"notes": ["The plasma frequency is 2.41 eV in the ab plane and 3.18 along c, with a root mean square of 2.69.", "The resistivity times λ is 25.5 × 10⁻¹⁶ Ω m² in the ab plane and 15.4 along c, with a harmonic mean of 20.9.", "The mean plasma frequency is 2.09 eV for the majority spin and 1.70 eV for the minority spin, which add in squares. In these sums the two spins have 0.34 and 0.26 states per eV and atom, with root-mean-square velocities of 3.03 and 2.81 × 10⁵ m/s. With one relaxation time, the current's spin polarisation is 21%, in favour of the majority spin.", "The remaining notes are on the crystal's structure and ground state.", "DFT often gives a metal weak moments that the real one lacks, so this one's may not be real."]}, "run_times": {"this_property": ["r²SCAN single point with band energies, 3 runs (10 atoms, 450 k-points, spin-polarised): from 18 s (bands at 63 k-points) to 31 s (bands at 320 k-points) on 16 vCPUs (AMD EPYC), summing to 71 s.", "BoltzTraP2, band interpolation and Boltzmann transport, 2 runs (10 atoms, 12 bands): 5 s (63 irreducible k-points) and 5 s (156 irreducible k-points) on 4 vCPUs (AMD EPYC).", "Together these used 20 vCPU-minutes."]}}